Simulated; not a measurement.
{"formula": "Cs3SnF7", "space_group": "P4/mbm", "property": "spin–orbit splittings at the band edges", "method": {"name": "r²SCAN with spin–orbit coupling", "program": "dft", "known_error": "In our tests on 11 semiconductors with no atom heavier than tellurium, r²SCAN's split-off energies were typically 5% under the measured ones (in Carrier and Wei, arXiv:cond-mat/0403409), while its gaps are usually too narrow, and its spin splittings have had only one test against measurement (Sakano et al., arXiv:1205.3005)."}, "notes": ["The bands, and so the gap, were made self-consistent with spin–orbit coupling, with no atom moved.", "The crystal has an inversion, which with time reversal keeps every level twofold, so no band's spins are split.", "The remaining notes are on the crystal's structure and ground state.", "The gap of a halide in r²SCAN is typically 25 to 35% too narrow, by our tests."], "structure": {"cell": {"a": 8.522, "c": 6.406}, "sites": [["Cs", "2a", 0, 0, 0], ["Cs", "4h", 0.1916, 0.6916, 0.5], ["Sn", "2d", 0, 0.5, 0], ["F", "2b", 0, 0, 0.5], ["F", "4g", 0.1636, 0.6636, 0], ["F", "8k", 0.3864, 0.8864, 0.2218]], "relaxed_in": "r²SCAN", "starting_structure": "a guess, made by putting other elements into another crystal's structure, and relaxing or resizing it with learned potentials"}, "values": {"r²SCAN_gap_without_the_coupling_eV": 4.6, "r²SCAN_gap_with_the_coupling_eV": 4.59, "valence_top_at": "Γ", "conduction_bottom_at": "Γ", "valence_spin_splitting_meV": 0, "valence_spin_splitting_coefficient_α_eV_Å": 0, "conduction_spin_splitting_meV": 0, "conduction_spin_splitting_coefficient_α_eV_Å": 0}, "ground_state": {"method": "r²SCAN", "program": "dft", "energy_above_hull_meV_per_atom": 4, "magnetic_order": "none"}, "notes_on_the_results": {"notes": ["Without the coupling, neither edge is a threefold level that lies clear of the other bands, so no split-off energy is given."]}, "run_times": {"this_property": ["r²SCAN+SOC single point with band energies (22 atoms, 24 k-points, with a search for the band edges over many further k-points): 16 s on 16 vCPUs (AMD EPYC)."]}}